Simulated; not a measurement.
{"formula": "Ca2Fe3O8", "space_group": "P-1", "property": "Bader charges", "method": {"name": "r²SCAN+U (U = 2.5 eV on Fe), with Bader's analysis of the density", "program": "our DFT code", "known_error": "In our tests on over 100 crystals, our DFT code's and VASP's mean charges of an element differed by 0.01 e in the median, and by about 0.3 e at most, in perchlorates, where our DFT code's match a calculation with all the electrons."}, "notes": ["Sites are numbered by element in the order of the structure's list, and are given only where an element's atoms differ by 0.05 e or more.", "A Bader charge is not an oxidation state: in a salt it's usually smaller, and in an alloy it also counts how the atoms share the space.", "Our own script averages the atoms' charges, and gives any maximum of the density on a bond between two like atoms of a non-metal or metalloid to those atoms.", "Electrons between the atoms, as in an electride, count as an atom's unless the density has a maximum there.", "The remaining notes are on the crystal's structure and ground state.", "r²SCAN+U can choose the wrong magnetic order, or give one to a crystal that really has none."], "caution": "The crystal's structure or ground state is in some doubt; see the notes after the results.", "values": {"mean_charges_e": {"Ca": 1.63, "Fe": 1.95, "O": -1.14}, "charges_of_unlike_sites_e": {"Fe1": 2.03, "Fe2": 1.91, "O1": -1.12, "O2": -1.15, "O3": -1.1, "O4": -1.18}, "mean_basin_volumes_Å3": {"Ca": 12.2, "Fe": 7.0, "O": 13.6}}, "structure": {"cell": {"a": 4.877, "b": 6.121, "c": 6.296, "alpha": 118.94, "beta": 107.22, "gamma": 90.92}, "sites": [["Ca", "2i", 0.1618, 0.7236, 0.4462], ["Fe", "1a", 0, 0, 0], ["Fe", "2i", 0.4938, 0.2711, 0.004], ["O", "2i", 0.0849, 0.1025, 0.7912], ["O", "2i", 0.0965, 0.6861, 0.8013], ["O", "2i", 0.3928, 0.1178, 0.1958], ["O", "2i", 0.4844, 0.6276, 0.2281]], "relaxed_in": "r²SCAN+U (U = 2.5 eV on Fe)", "starting_structure": "a calculated one from the Materials Project"}, "ground_state": {"method": "r²SCAN+U", "program": "our DFT code", "energy_above_hull_meV_per_atom": 67, "magnetic_order": "antiferromagnetic"}, "notes_on_the_results": {"notes": ["The remaining notes are on the crystal's structure and ground state.", "The crystal's relaxation began in space group C2/m with 13 atoms in the primitive cell, and didn't keep that symmetry.", "Another structure of this formula, one from the Materials Project in space group P-1 too, with much the same sites but 2% smaller in volume, lies 13 meV per atom below the crystal.", "The ground state's Fermi level lies about 0.2 eV below a gap of about 0.4 eV, with 2 holes between them for every 26 atoms.", "The crystal comes out as a metal with its U, which suits insulators: a U favours moments, and an order of charges or orbitals that would open a gap can be missed."]}, "run_times": {"this_property": ["Our DFT code, r²SCAN+U single point with Bader charges (26 atoms, 300 k-points, spin-polarised): 2.7 min on 16 vCPUs (AMD EPYC)."]}}